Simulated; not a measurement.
{"formula": "BaAu4Ge12", "space_group": "Im-3", "property": "optical response and colour of a metal", "method": {"name": "r²SCAN", "program": "dft", "known_error": "In our tests on 21 metals, its reflectance near 633 nm missed the measured one by 4 percentage points in the median, but by 19 to 28 in copper, TiN and AuAl₂, and in an earlier test by 38 in VN."}, "notes": ["The spectrum is that of independent particles, without local fields or spin–orbit coupling. The free electrons' damping isn't calculated, but taken as 0.1 eV. The transitions between bands are smeared by 0.1 eV, and their lifetimes, which would smooth peaks and dips, are left out.", "A reflectance is a flat surface's at normal incidence, and the colour is that of its mirror reflection in daylight. They and ε are means over polarisations. The film is free-standing and has that mean ε, and the sunlight is AM1.5G. The sphere is far smaller than the wavelength, and a value for a range is a mean over photon energy.", "r²SCAN puts the filled d bands of Au too high, so any transitions from them begin too low, in a true metal by some tenths of an eV.", "The lowest plasmon is taken as the first energy at which ε₁ rises through zero with an ε₂ under 2, or under 5 if that zero is sharp. The strongest peak of energy loss can lie far higher. Over 8 eV ε₁ often grazes zero, so the plasmon can be many eV wide, and another zero could have counted. Its energy hasn't been tested against measurement."], "structure": {"cell": {"a": 8.849}, "sites": [["Ba", "2a", 0, 0, 0], ["Au", "8c", 0.25, 0.25, 0.25], ["Ge", "24g", 0, 0.1469, 0.3608]], "relaxed_in": "r²SCAN", "starting_structure": "a calculated one from the Alexandria database"}, "values": {"unscreened_plasma_energy_of_free_electrons_eV": 2.47, "lowest_plasmon_eV": 14.82, "interband_onset_eV": null, "reflectance_percent": {"450 nm": 59, "550 nm": 61, "633 nm": 62, "650 nm": 62}, "permittivity_at_633_nm": {"ε1": 1.2, "ε2": 36}, "interband_ε2": {"0.5 eV": 58, "0.75 eV": 50, "1 eV": 50, "1.25 eV": 32, "1.5 eV": 36, "2 eV": 35, "3 eV": 20, "5 eV": 7.3}, "colour_CIELAB": {"L*": 83, "a*": 0, "b*": 1, "C*": 1}, "sunlight_absorbed_by_an_opaque_piece_percent": 39, "daylight_through_a_10_nm_film_percent": 13, "absorption_of_a_small_sphere_in_water_um2_per_um3": {"400 to 700 nm": 10, "700 to 1350 nm": 3.4}, "mean_interband_ε2_from_800_to_2500_nm": 44}, "ground_state": {"method": "r²SCAN", "program": "dft", "energy_above_hull_meV_per_atom": 58, "magnetic_order": "none"}, "notes_on_the_results": {"notes": ["The mean ε₁ first rises through zero at 0.22 eV, but with an ε₂ of 132 that is too damped to count as a plasmon. The lowest zero that is sharp, or has little loss, is the plasmon at 14.82 eV.", "The mean ε₂ of the transitions between bands is already over 1 at 0.3 eV, the lowest energy that is looked at, so no onset is given. A clear window, in which it stays under 1 just above the plasmon, is looked for only where the plasmon lies under 5 eV.", "The absorption of a small sphere of it in water has no strong, clear peak between 0.5 and 5 eV, but rises to 70 μm² per μm³ by 5 eV. The sphere's plasmon needs ε₁ near −3.5 and a small ε₂."]}, "run_times": {"this_property": ["r²SCAN single point with independent-particle optics (17 atoms, 6×6×6 k-mesh, 232 bands, k·p interpolation between the k-points): 2.5 min on 4 vCPUs (Intel Xeon)."]}}